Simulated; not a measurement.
{"material": "amorphous SiO₂/largely crystalline HfO₂ with an oxide layer of 50% Nb and 50% Tl", "family": "dipole layers between amorphous silica and largely crystalline hafnia", "design": {"dopant": "Nb", "codopant": "Tl", "share": 50}, "added_cations_1e14_per_cm2": {"Nb": 3.63, "Tl": 3.63}, "method": "Learned potentials made this structure. NEP89 quenched the two films, and PET-MAD relaxed them, and then, with every mass set to 25 u, melted the middle of the stack at 5000 K, held it at 3200 K for 4.5 ps, cooled it to 1400 K in 9 ps and then to 100 K, and relaxed it. r²SCAN at 500 eV (PAW, Γ point, dipole correction) then relaxed it for up to 12 steps, towards 0.12 eV/Å. Atoms tagged 0 stayed where the potentials put them, and those tagged 2 moved as one body. The undoped stacks' and crystalline oxides' values were calculated beforehand in the DFT code, with the same PAW files. A threshold shift is the vacuum step of a blank, which is the same stack with a layer of HfO₂, less this stack's.", "check_against_measurements": "This method missed its check: for six elements, differences between mean shifts were 0.32 V off, where 0.25 was allowed and predicting no change gives 0.44. That supports a large change's direction, and not its size. The other quantities are unchecked. No measured shift was compared for Nb. No measured shift was compared for Tl.", "limits": "There is no silicon channel, gate metal or fixed charge, and the layer was put at the interface by hand. The potentials have no explicit long-range electrostatics. PET-MAD's energies favour large dipoles more than r²SCAN's do, so it probably exaggerates differences between layers. The slab's free faces can set its gap. The melt's height is fixed by an assumed volume for each oxide, which the added thickness mostly repeats.", "note": "This is one small glass. Its step scatters from glass to glass by 0.6 to 1.2 V, depending on the layer, so only the mean of many is a prediction. A state's shares are as the DFT code divides it among the atoms, and another division would give other shares.", "zero_of_the_shifts": "The blank only adds HfO₂ to HfO₂, which should shift nothing, yet its vacuum step lies 0.26 ± 0.05 V from that of the stack with no layer, for an unknown cause. So the zero of these shifts is unsure by about that much, and those from the blank were mostly more negative than the measured ones.", "threshold_shift_of_all_cells_V": {"mean": -0.577, "standard_error": 0.077, "cells": 125, "mean_from_the_stack_with_no_layer": -0.313}, "r2SCAN": {"vacuum_step_hafnia_less_silica_eV": -1.24, "slab_gap_eV": 2.821, "highest_filled_state_shares": {"Si": 0.04, "O": 0.66, "Hf": 0.0, "Nb": 0.0, "Tl": 0.3}, "lowest_empty_state_shares": {"Si": 0.01, "O": 0.34, "Hf": 0.15, "Nb": 0.43, "Tl": 0.07}, "threshold_shift_V": -0.672, "largest_force_left_eV_per_angstrom": 0.075, "dopants": {"Nb": {"effective_coordination_number": 4.92, "oxygen_bond_angstrom": 1.932, "share_of_its_oxygens_on_Si": 0.19, "share_of_its_oxygens_on_Hf": 0.81}, "Tl": {"effective_coordination_number": 4.27, "oxygen_bond_angstrom": 2.654, "share_of_its_oxygens_on_Si": 0.56, "share_of_its_oxygens_on_Hf": 0.56}}, "Si_O_Si_bridges": 42, "oxygens_on_one_Si": 12, "O_O_bonds": 0}, "structure_from_the_learned_potentials": {"cell_angstrom": [10.5, 10.5, 30.0], "elements": "Si Si O O O O Si Si O Si Si Si O O Si O O O O O Si Si Si O Si Si O O Si Si O Si O O O O O Si Si O O O O O O O O O O O Si O Si O O O Si O O O Si O O O O O O O O Si Si O O O O O O O O Hf Hf O Hf Hf O O Hf O O Hf Hf O O O Hf O O O O O O O Hf O O Hf Hf Hf Hf O O Hf Hf O O O Hf Hf O O O O O O Hf O O Hf Hf O O O O Hf O O Hf O O O Hf O Hf O O Nb Nb O O Tl O Tl O O O O Tl O O O O Nb Nb Tl", "tags": "01010001011101111101010101100000111011110001101110110101101000011001101012222211222222211221121212121111111222211221222111212212121221111122111111111111111111111111", "positions_angstrom": [[0.085, 1.847, 6.557], [1.014, 8.067, 9.47], [5.733, 1.923, 9.219], [1.79, 2.839, 11.972], [9.48, 2.924, 5.926], [9.494, 8.159, 6.497], [8.336, 3.964, 6.552], [1.528, 6.313, 14.032], [6.788, 7.422, 6.267], [3.375, 2.666, 11.727], [6.974, 2.039, 10.338], [1.469, 8.749, 12.281], [6.843, 3.628, 5.978], [5.461, 9.365, 11.821], [4.349, 8.194, 11.72], [0.584, 2.74, 14.379], [4.571, 6.799, 12.377], [9.023, 7.961, 13.916], [8.656, 5.58, 6.448], [7.283, 4.281, 16.452], [0.212, 9.227, 6.848], [8.924, 4.318, 11.224], [4.4, 2.756, 8.824], [6.749, 2.475, 13.917], [8.275, 7.118, 6.929], [8.845, 7.184, 10.074], [0.203, 9.642, 12.847], [4.267, 8.167, 5.485], [3.259, 9.254, 6.236], [3.869, 7.798, 8.604], [1.657, 8.867, 6.124], [5.261, 3.991, 6.239], [4.905, 2.859, 15.651], [8.402, 5.832, 10.877], [1.844, 4.852, 13.444], [4.216, 2.88, 5.614], [1.251, 8.975, 10.73], [5.152, 0.39, 12.171], [6.498, 5.517, 15.808], [3.7, 3.265, 10.213], [1.594, 2.156, 6.008], [10.28, 0.24, 6.361], [2.362, 7.375, 9.032], [4.53, 7.999, 10.047], [1.141, 7.25, 12.772], [8.092, 7.309, 8.549], [8.359, 1.551, 9.624], [3.053, 8.997, 12.44], [7.519, 3.444, 11.069], [3.715, 9.208, 7.806], [5.437, 3.39, 14.146], [8.767, 8.412, 11.208], [5.203, 6.975, 6.164], [5.825, 4.971, 14.421], [8.313, 3.641, 8.133], [8.239, 10.316, 13.251], [9.142, 9.019, 12.735], [0.012, 2.103, 8.158], [10.395, 6.936, 9.686], [4.516, 6.73, 7.604], [3.172, 1.799, 6.285], [5.078, 5.465, 5.539], [3.427, 1.845, 7.896], [9.865, 4.186, 12.532], [9.943, 3.732, 10.104], [3.462, 0.288, 5.728], [4.916, 3.97, 7.851], [3.789, 1.093, 11.642], [6.438, 1.156, 11.546], [9.313, 2.744, 9.026], [0.83, 3.608, 13.083], [0.502, 9.185, 8.466], [8.122, 0.599, 18.812], [4.262, 4.277, 22.702], [1.785, 2.522, 24.46], [4.594, 6.027, 24.513], [9.844, 2.52, 24.514], [1.786, 6.024, 24.46], [5.208, 0.458, 13.795], [9.555, 7.493, 15.8], [3.152, 9.524, 22.986], [7.034, 9.526, 24.458], [5.739, 7.773, 24.088], [0.488, 4.269, 24.089], [4.262, 0.775, 22.703], [1.734, 7.775, 22.501], [0.487, 7.771, 24.088], [2.774, 6.212, 17.514], [10.089, 7.815, 19.512], [0.49, 0.77, 24.089], [8.402, 9.523, 22.986], [0.309, 6.112, 15.076], [3.082, 4.066, 18.946], [9.514, 0.772, 22.702], [4.218, 2.456, 19.378], [6.984, 7.77, 22.501], [2.916, 0.874, 18.938], [1.785, 9.522, 24.46], [8.054, 9.448, 20.807], [7.036, 6.026, 24.461], [0.377, 5.904, 20.792], [2.7, 9.479, 20.853], [6.926, 4.184, 20.406], [5.604, 2.488, 20.768], [4.968, 7.735, 18.919], [1.463, 7.658, 20.39], [1.559, 4.276, 20.337], [3.151, 6.026, 22.987], [5.737, 0.773, 24.089], [4.594, 9.523, 24.513], [7.032, 2.522, 24.458], [3.882, 9.548, 19.073], [6.156, 8.145, 16.972], [9.845, 6.021, 24.511], [1.734, 4.274, 22.503], [5.562, 1.232, 18.408], [8.401, 2.52, 22.988], [8.402, 6.021, 22.986], [4.592, 2.527, 24.515], [6.554, 9.555, 15.627], [2.893, 2.517, 20.947], [8.326, 4.316, 19.009], [9.512, 4.269, 22.703], [8.081, 2.465, 20.914], [3.152, 2.526, 22.986], [6.984, 0.773, 22.502], [0.459, 2.574, 20.24], [5.737, 4.275, 24.09], [6.348, 2.613, 16.976], [6.982, 4.275, 22.504], [8.112, 6.129, 20.775], [1.734, 0.776, 22.502], [9.513, 7.772, 22.699], [6.534, 7.794, 20.41], [9.153, 9.17, 17.034], [2.904, 6.157, 20.55], [6.885, 0.824, 20.381], [5.483, 9.702, 20.387], [4.263, 7.775, 22.7], [9.844, 9.521, 24.513], [1.496, 0.924, 20.441], [9.286, 6.392, 17.463], [4.344, 5.7, 18.787], [7.392, 8.181, 18.605], [7.349, 6.922, 15.741], [9.092, 9.467, 18.847], [6.984, 0.535, 14.504], [5.582, 3.92, 18.596], [0.48, 4.723, 18.648], [9.758, 2.517, 18.0], [5.644, 5.854, 20.39], [5.497, 5.459, 10.748], [5.378, 6.157, 16.887], [4.142, 8.986, 16.918], [0.173, 10.304, 19.512], [2.778, 6.971, 14.871], [1.902, 3.866, 16.245], [7.612, 1.372, 16.094], [2.276, 8.391, 18.665], [0.93, 8.413, 16.218], [4.351, 3.324, 12.898], [9.534, 5.82, 19.186], [2.605, 7.794, 16.603], [0.146, 0.61, 15.216]]}, "structure_after_r2SCAN": {"cell_angstrom": [10.5, 10.5, 30.0], "elements": "Si Si O O O O Si Si O Si Si Si O O Si O O O O O Si Si Si O Si Si O O Si Si O Si O O O O O Si Si O O O O O O O O O O O Si O Si O O O Si O O O Si O O O O O O O O Si Si O O O O O O O O Hf Hf O Hf Hf O O Hf O O Hf Hf O O O Hf O O O O O O O Hf O O Hf Hf Hf Hf O O Hf Hf O O O Hf Hf O O O O O O Hf O O Hf Hf O O O O Hf O O Hf O O O Hf O Hf O O Nb Nb O O Tl O Tl O O O O Tl O O O O Nb Nb Tl", "tags": "01010001011101111101010101100000111011110001101110110101101000011001101012222211222222211221121212121111111222211221222111212212121221111122111111111111111111111111", "positions_angstrom": [[0.085, 1.847, 6.557], [1.0, 8.05, 9.458], [5.733, 1.923, 9.219], [1.721, 2.689, 11.91], [9.48, 2.924, 5.926], [9.494, 8.159, 6.497], [8.336, 3.964, 6.552], [1.406, 6.145, 13.969], [6.788, 7.422, 6.267], [3.308, 2.534, 11.669], [6.968, 2.0, 10.336], [1.424, 8.602, 12.282], [6.843, 3.628, 5.978], [5.446, 9.271, 11.842], [4.333, 8.102, 11.73], [0.486, 2.525, 14.282], [4.575, 6.706, 12.374], [8.875, 7.812, 13.86], [8.656, 5.58, 6.448], [7.078, 4.139, 16.411], [0.212, 9.227, 6.848], [8.889, 4.285, 11.226], [4.4, 2.756, 8.824], [6.675, 2.368, 13.89], [8.275, 7.118, 6.929], [8.839, 7.154, 10.061], [0.171, 9.465, 12.92], [4.267, 8.167, 5.485], [3.259, 9.254, 6.236], [3.869, 7.798, 8.604], [1.657, 8.867, 6.124], [5.261, 3.991, 6.239], [4.784, 2.673, 15.61], [8.392, 5.803, 10.87], [1.769, 4.675, 13.43], [4.216, 2.88, 5.614], [1.196, 8.929, 10.75], [5.124, 0.309, 12.112], [6.3, 5.374, 15.76], [3.664, 3.224, 10.205], [1.594, 2.156, 6.008], [10.28, 0.24, 6.361], [2.362, 7.375, 9.032], [4.525, 7.947, 10.053], [1.082, 7.072, 12.68], [8.092, 7.309, 8.549], [8.362, 1.547, 9.626], [3.008, 8.852, 12.452], [7.49, 3.402, 11.087], [3.715, 9.208, 7.806], [5.327, 3.228, 14.118], [8.748, 8.376, 11.189], [5.203, 6.975, 6.164], [5.647, 4.822, 14.373], [8.313, 3.641, 8.133], [8.214, 10.226, 13.269], [9.085, 8.92, 12.74], [0.012, 2.103, 8.158], [10.387, 6.907, 9.659], [4.516, 6.73, 7.604], [3.172, 1.799, 6.285], [5.078, 5.465, 5.539], [3.427, 1.845, 7.896], [9.81, 4.098, 12.534], [9.927, 3.733, 10.107], [3.462, 0.288, 5.728], [4.916, 3.97, 7.851], [3.763, 0.974, 11.526], [6.428, 1.06, 11.503], [9.313, 2.744, 9.026], [0.757, 3.441, 13.03], [0.502, 9.185, 8.466], [7.907, 0.422, 18.75], [3.946, 4.082, 22.626], [1.47, 2.327, 24.384], [4.279, 5.832, 24.438], [9.528, 2.325, 24.439], [1.47, 5.829, 24.385], [5.123, 0.398, 13.734], [9.37, 7.29, 15.732], [2.836, 9.329, 22.911], [6.719, 9.33, 24.383], [5.424, 7.578, 24.013], [0.172, 4.074, 24.014], [3.946, 0.58, 22.627], [1.418, 7.58, 22.425], [0.171, 7.575, 24.012], [2.556, 5.999, 17.416], [9.796, 7.602, 19.448], [0.174, 0.575, 24.014], [8.087, 9.328, 22.911], [0.154, 5.942, 14.979], [2.842, 3.886, 18.899], [9.198, 0.576, 22.626], [3.962, 2.268, 19.318], [6.669, 7.575, 22.426], [2.675, 0.674, 18.867], [1.47, 9.327, 24.384], [7.768, 9.258, 20.73], [6.72, 5.83, 24.385], [0.08, 5.692, 20.713], [2.422, 9.279, 20.78], [6.653, 4.0, 20.33], [5.319, 2.304, 20.719], [4.715, 7.552, 18.853], [1.168, 7.471, 20.313], [1.285, 4.08, 20.253], [2.835, 5.831, 22.911], [5.421, 0.578, 24.013], [4.278, 9.328, 24.438], [6.716, 2.327, 24.383], [3.616, 9.345, 19.025], [5.924, 8.009, 16.874], [9.529, 5.826, 24.436], [1.419, 4.078, 22.428], [5.362, 1.064, 18.38], [8.085, 2.325, 22.912], [8.086, 5.826, 22.911], [4.276, 2.332, 24.439], [6.389, 9.431, 15.569], [2.618, 2.322, 20.87], [8.068, 4.082, 18.934], [9.196, 4.074, 22.627], [7.793, 2.274, 20.838], [2.836, 2.33, 22.911], [6.668, 0.577, 22.427], [0.2, 2.367, 20.117], [5.421, 4.079, 24.014], [6.185, 2.467, 16.976], [6.666, 4.08, 22.428], [7.832, 5.926, 20.689], [1.419, 0.58, 22.426], [9.197, 7.577, 22.624], [6.259, 7.619, 20.328], [8.981, 8.992, 16.959], [2.605, 5.975, 20.48], [6.622, 0.639, 20.296], [5.205, 9.513, 20.33], [3.947, 7.58, 22.624], [9.528, 9.326, 24.438], [1.236, 0.728, 20.362], [9.048, 6.186, 17.379], [4.097, 5.519, 18.718], [7.135, 8.021, 18.513], [7.139, 6.782, 15.667], [8.842, 9.273, 18.768], [6.891, 0.421, 14.479], [5.336, 3.746, 18.54], [0.236, 4.534, 18.558], [9.59, 2.331, 17.83], [5.37, 5.674, 20.33], [5.494, 5.402, 10.729], [5.17, 5.998, 16.828], [3.911, 8.836, 16.859], [-0.064, 10.054, 19.483], [2.635, 6.81, 14.82], [1.778, 3.69, 16.175], [7.465, 1.241, 16.078], [2.023, 8.167, 18.59], [0.734, 8.227, 16.124], [4.251, 3.15, 12.873], [9.263, 5.602, 19.108], [2.399, 7.61, 16.55], [0.203, 0.412, 15.235]]}, "run_times": ["melt and quench of 2 cells with the learned potential PET-MAD, 64 runs (164 atoms): 2,164 to 11,485 s each on 4 vCPUs (AMD EPYC, Intel Xeon).", "r²SCAN relaxation, 126 runs (164 atoms): 118 to 1,470 s each on 16 vCPUs (AMD EPYC, Intel Xeon).", "HSE06 single point, 4 runs (164 atoms): 446 to 1,003 s each on 16 vCPUs (AMD EPYC, Intel Xeon)."]}